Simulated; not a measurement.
{"formula": "CrAs2", "space_group": "C2/m", "property": "plasma frequency and Fermi velocity", "method": {"name": "r²SCAN", "program": "The DFT code and BoltzTraP2 26.3.1", "known_error": "In our tests on 28 metals, its plasma frequencies missed the measured ones by 13% in the median and were mostly too high, most of all in the magnets Fe and FeSn, at 1.7 and 2.6 times the measured."}, "notes": ["BoltzTraP2 interpolated the bands from 314 irreducible k-points. The sums over the Fermi surface are at 300 K, without spin–orbit coupling. The plasma frequency is Drude's, unscreened. All electrons are taken to have one mean free path λ, which isn't calculated. Correlations that make electrons heavier are left out.", "These are the figures of the magnetic order that is given, and can change much with that order.", "The remaining notes are on the crystal's structure and ground state.", "A real form can lie above another if it is made at high pressure or temperature. DFT can also misrank two forms, as r²SCAN puts rutile above anatase, and hcp Co above bcc.", "r²SCAN puts the magnetic metals Cr, Fe and Co too low in energy beside many of their compounds, so one that has been made can seem unstable, most of all where that element is among its competing phases.", "r²SCAN can give a metal moments that are too large, or that the real one lacks, and can choose the wrong order."], "caution": "The crystal's structure or ground state is in some doubt; see the notes after the results.", "values": {"plasma_frequency_eV": 2.7, "rms_fermi_velocity_1e5_m_per_s": 3.69, "resistivity_times_mean_free_path_1e-16_ohm_m2": 26.5, "lowest_plasma_frequency_eV": 1.66, "highest_plasma_frequency_eV": 3.64, "resistivity_times_mean_free_path_along_best_axis_1e-16_ohm_m2": 14.5, "resistivity_times_mean_free_path_along_worst_axis_1e-16_ohm_m2": 65.8}, "structure": {"cell": {"a": 8.974, "b": 3.434, "c": 7.483, "beta": 120.58}, "sites": [["Cr", "4i", 0.1598, 0, 0.2034], ["As", "4i", 0.1483, 0, 0.5363], ["As", "4i", 0.4045, 0, 0.0948]], "relaxed_in": "r²SCAN", "starting_structure": "a calculated one from the Materials Project"}, "ground_state": {"method": "r²SCAN", "program": "dft", "energy_above_hull_meV_per_atom": 184, "magnetic_order": "antiferromagnetic"}, "notes_on_the_results": {"notes": ["The plasma frequency is 3.64 eV along b, 2.42 at 2° from a and 1.66 at 2° from the normal to the ab plane, with a root mean square of 2.70.", "The resistivity times λ is 14.5 × 10⁻¹⁶ Ω m² along b, 34.6 along a and 65.8 normal to the ab plane, with a harmonic mean of 26.5.", "The remaining notes are on the crystal's structure and ground state.", "The crystal lies 184 meV per atom above another structure of this formula, one built by analogy with a form of CrSb₂, in space group Pnnm."]}, "run_times": {"this_property": ["r²SCAN single point with band energies, 3 runs (12 atoms, 576 k-points, spin-polarised): from 33 s (bands at 124 k-points) to 48 s (bands at 314 k-points) on 16 vCPUs (AMD EPYC), summing to 2.0 min.", "BoltzTraP2, band interpolation and Boltzmann transport, 2 runs (12 atoms, 12 bands): 5 s (124 irreducible k-points) and 5 s (314 irreducible k-points) on 4 vCPUs (AMD EPYC).", "Together these used 33 vCPU-minutes."]}}